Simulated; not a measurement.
{"formula": "Hf2TiNiPd3As4", "space_group": "Pm", "property": "electric field gradients and quadrupole couplings", "method": {"name": "r²SCAN", "program": "our DFT code", "known_error": "In our tests on 74 crystals, 83 quadrupole couplings of various elements lay typically 10% from the measured ones, and within 25% four times in five, though small ones can be far off."}, "notes": ["The gradients are for atoms at rest. Vzz is the tensor's principal value of largest size. A coupling is the size of eQVzz/h, for the isotope's tabulated quadrupole moment Q (Stone, IAEA, INDC(NDS)-0833, 2021). A site's number counts its element's sites in the structure's order.", "Spin–orbit coupling is left out, which can move the gradients at and beside Hf. In our tests it moved some heavy elements' by next to nothing, and Bi's in Bi₂Se₃ by over half.", "The gradient at Ni is less sure than the known error says. In our repeats of gradients over 0.3 × 10²¹ V/m² that passed our other checks, our DFT code's and VASP's sizes differed by over a quarter at 17 of 48 sites of Ni and 12 of 44 of Ir, against 4% of all others."], "caution": "Some of these results are doubtful; see the notes after them.", "structure": {"cell": {"a": 6.47, "b": 3.849, "c": 7.542, "beta": 90.18}, "sites": [["Hf", "1a", 0, 0, 0], ["Hf", "1b", 0.4277, 0.5, 0.5038], ["Ti", "1a", 0.508, 0, 0.1267], ["Ni", "1b", 0.3329, 0.5, 0.871], ["Pd", "1a", 0.1193, 0, 0.3803], ["Pd", "1a", 0.5924, 0, 0.7562], ["Pd", "1b", 0.8206, 0.5, 0.2579], ["As", "1a", 0.1972, 0, 0.703], ["As", "1a", 0.712, 0, 0.4397], ["As", "1b", 0.2338, 0.5, 0.173], ["As", "1b", 0.7141, 0.5, 0.9386]], "relaxed_in": "r²SCAN", "starting_structure": "a calculated one from the Open Quantum Materials Database"}, "values": {"sites": {"Hf1": {"Vzz_1e21_V_per_m2": -9.1, "asymmetry": 0.21, "isotope": "177Hf", "quadrupole_coupling_size_MHz": 742, "highest_NQR_line_MHz": 158}, "Hf2": {"Vzz_1e21_V_per_m2": 9.87, "asymmetry": 0.44, "isotope": "177Hf", "quadrupole_coupling_size_MHz": 805, "highest_NQR_line_MHz": 169}, "Ti": {"Vzz_1e21_V_per_m2": -1.3, "asymmetry": 0.45, "isotope": "49Ti", "quadrupole_coupling_size_MHz": 7.75, "highest_NQR_line_MHz": 1.62}, "Ni": {"Vzz_1e21_V_per_m2": 3.58, "asymmetry": 0.26, "isotope": "61Ni", "quadrupole_coupling_size_MHz": 14.0, "highest_NQR_line_MHz": 7.09}, "Pd1": {"Vzz_1e21_V_per_m2": null}, "Pd2": {"Vzz_1e21_V_per_m2": null}, "Pd3": {"Vzz_1e21_V_per_m2": null}, "As1": {"Vzz_1e21_V_per_m2": -13.7, "asymmetry": 0.71, "Vzz_axis": "towards a neighbouring Hf", "isotope": "75As", "quadrupole_coupling_size_MHz": 103, "highest_NQR_line_MHz": 55.7}, "As2": {"Vzz_1e21_V_per_m2": -4.55, "asymmetry": 0.09, "Vzz_axis": "along b", "isotope": "75As", "quadrupole_coupling_size_MHz": 34.2, "highest_NQR_line_MHz": 17.1}, "As3": {"Vzz_1e21_V_per_m2": 6.42, "asymmetry": 0.56, "Vzz_axis": "at 25° to its shortest bond (to Ni)", "isotope": "75As", "quadrupole_coupling_size_MHz": 48.3, "highest_NQR_line_MHz": 25.4}, "As4": {"Vzz_1e21_V_per_m2": 10.8, "asymmetry": 0.31, "Vzz_axis": "towards a neighbouring Pd", "isotope": "75As", "quadrupole_coupling_size_MHz": 81.3, "highest_NQR_line_MHz": 41.3}}}, "ground_state": {"method": "r²SCAN", "program": "our DFT code", "energy_above_hull_meV_per_atom": 23, "magnetic_order": "none"}, "notes_on_the_results": {"notes": ["In 10²¹ V/m², Vzz comes out as −3.97 (asymmetry 0.55) at Pd1, −2.82 (asymmetry 0.02) at Pd2 and +2.39 (asymmetry 0.71) at Pd3. That isn't given as a value, since it's what is left of large parts that cancel, on which our codes have disagreed.", "By Löwdin's projections, As1's p orbital along the axis of Vzz holds 1.35 electrons, and the two across it 1.22 each on average; As3's p orbital along the axis of Vzz holds 1.28 electrons, and the two across it 1.32 each on average; As4's p orbital along the axis of Vzz holds 1.21 electrons, and the two across it 1.32 each on average. These counts move charge from anions to cations, so they compare only between sites with like neighbours, and to about 0.03 electron. In our tests an imbalance of under 0.2 electron followed the gradient poorly.", "At Hf1, Hf2, Ti and Ni, a coarser mesh of k-points may change the gradient by up to a quarter, or by 0.04 × 10²¹ V/m² where it is small."]}, "run_times": {"this_property": ["Our DFT code, r²SCAN single point with electric field gradients, 2 runs (11 atoms): 30 s (480 k-points) and 69 s (1,008 k-points) on 16 vCPUs (AMD EPYC).", "Our DFT code, r²SCAN single point (11 atoms, 480 k-points): 40 s on 16 vCPUs (AMD EPYC).", "Together these used 37 vCPU-minutes."]}}